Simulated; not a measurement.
{"formula": "LaFeNi", "space_group": "Imma", "property": "relaxed structure and formation energy", "method": {"name": "r²SCAN", "program": "dft", "known_error": "On magnetic metals in our tests, it missed measured formation enthalpies by 0.08 eV per atom and volumes by 2% on average. Its competing phases and elements may have used any of our builds. Put on one zero, their energies agreed within 0.13 meV per atom in nine of ten, but about one magnetic run in fifty ended in another state."}, "notes": ["A learned potential took the relaxation's first steps, and DFT finished it. No distortion of lower symmetry was looked for, except any that an order of spins or orbitals brings, so the crystal may be unstable against one.", "The hull is built from a list of measured and predicted phases of these elements, in the same method. Most of those were relaxed by a learned potential and then loosely by DFT, which in a few left the potential's cell as it was.", "In our tests the cohesive energies of 22 transition metals missed by 0.4 eV per atom on average, and a compound carries its elements' errors in proportion.", "The states at the Fermi level are averaged over about 0.1 eV.", "Our list of phases has no other structure of this formula, so none was compared.", "r²SCAN puts the magnetic metals Cr, Fe and Co too low in energy beside many of their compounds, so one that has been made can seem unstable, most of all where that element is among its competing phases. In our tests, the formation energies of CoSb, Co₂P, Zr₂Co, HfCo₂, FeGe, FeSi and Cr₃Si lay about 0.1 to 0.2 eV per atom above measured ones, but those of Pt's alloys with Cr or Fe (CrPt₃, FePt, FePt₃ and Fe₃Pt) lay about as far below.", "r²SCAN can give a metal moments that are too large, or that the real one lacks, and can choose the wrong order."], "caution": "Some of these results are doubtful; see the notes after them.", "values": {"formation_energy_eV_per_atom": 0.002, "energy_above_hull_meV_per_atom": 179, "cohesive_energy_eV_per_atom": 4.41, "band_gap_eV": 0.0, "states_at_fermi_level_per_eV_per_atom": 0.76, "unenhanced_sommerfeld_coefficient_mJ_per_K2_per_mol_of_atoms": 1.79, "density_g_per_cm3": 8.05, "volume_Å3_per_atom": 17.43, "magnetic_order": "antiferromagnetic", "kind_of_order_is_decided_in_this_method": true, "net_moment_μB_per_formula_unit": 0.0, "dimensions_of_bonding": 3, "is_polar": false, "nearest_neighbours_Å": {"Fe–Fe": 2.49, "Fe–Ni": 2.66, "La–Ni": 2.99}, "neighbours": {"La": "6 Ni (4 at 2.99 and 2 at 3.21 Å), 6 Fe (2 at 3.06 and 4 at 3.19 Å) and 4 La (2 at 3.19 and 2 at 3.30 Å)", "Ni": "4 Fe at 2.66 Å, 2 Ni at 2.77 Å and 6 La (4 at 2.99 and 2 at 3.21 Å) [icosahedron]", "Fe": "2 Fe at 2.49 Å, 4 Ni at 2.66 Å and 6 La (2 at 3.06 and 4 at 3.19 Å) [icosahedron]"}, "lowest_mixture_of_other_formulas": [{"formula": "LaNi", "space_group": "Cmcm", "share_of_atoms": 0.589, "formation_energy_eV_per_atom": -0.264, "structure_is_from": "the Materials Project"}, {"formula": "Fe15Ni", "space_group": "Pm-3m", "share_of_atoms": 0.356, "formation_energy_eV_per_atom": -0.029, "structure_is_by_analogy": true}, {"formula": "La7Ni3", "space_group": "P6_3mc", "share_of_atoms": 0.056, "formation_energy_eV_per_atom": -0.2, "structure_is_from": "the Materials Project"}], "energy_above_that_mixture_meV_per_atom": 179}, "structure": {"cell": {"a": 4.985, "b": 5.536, "c": 7.58}, "sites": [["La", "4e", 0, 0.25, 0.6186], ["Ni", "4a", 0, 0, 0], ["Fe", "4c", 0.25, 0.25, 0.25]], "relaxed_in": "r²SCAN", "before_relaxation": {"source": "a guess, made by putting other elements into a known structure and scaling its cell", "space_group": "Imma", "cell": {"a": 4.938, "b": 5.288, "c": 7.543}, "sites": [["La", "4e", 0, 0.25, 0.6205], ["Ni", "4a", 0, 0, 0], ["Fe", "4c", 0.25, 0.25, 0.25]]}}, "notes_on_the_results": {"notes": ["The formation energy is relative to double hcp La, ferromagnetic bcc Fe and ferromagnetic fcc Ni.", "In its magnetic order, a distortion strains the crystal by up to 0.7% and shifts atoms by up to 0.02 Å, which is averaged out in the structure that is given."]}, "run_times": {"relaxation_and_ground_state": ["The learned potential PET-OMat, first guess at the structure, which DFT may not use (6 atoms): 8 s on 4 vCPUs (AMD EPYC).", "r²SCAN single point, 4 runs (6 atoms): from 10 s (8×8×8 k-mesh, light settings) to 19 s (8×8×8 k-mesh, spin-polarised, light settings) on 4 vCPUs (AMD EPYC), summing to 59 s.", "r²SCAN single point, 11 runs (spin-polarised): from 10 s (6 atoms, 8×8×8 k-mesh, light settings) to 41 s (24 atoms, 128 k-points, light settings) on 16 vCPUs (AMD EPYC), summing to 4.2 min.", "r²SCAN relaxation, 4 runs (spin-polarised): from 18 s (6 atoms, 384 k-points, 6 steps) to 39 s (12 atoms, 180 k-points, 9 steps) on 16 vCPUs (AMD EPYC), summing to 1.9 min.", "r²SCAN single point with band energies (12 atoms, 500 k-points, bands at 298 k-points, spin-polarised): 70 s on 16 vCPUs (AMD EPYC).", "Together these used 2.0 vCPU-hours."]}}